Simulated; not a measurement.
{"formula": "CsSnBrCl2", "space_group": "I4/mcm", "property": "spin–orbit splittings at the band edges", "method": {"name": "r²SCAN with spin–orbit coupling", "program": "dft", "known_error": "In our tests on 11 semiconductors with no atom heavier than tellurium, r²SCAN's split-off energies were typically 5% under the measured ones (in Carrier and Wei, arXiv:cond-mat/0403409), while its gaps are usually too narrow, and its spin splittings have had only one test against measurement (Sakano et al., arXiv:1205.3005)."}, "notes": ["The bands, and so the gap, were made self-consistent with spin–orbit coupling, with no atom moved.", "The crystal has an inversion, which with time reversal keeps every level twofold, so no band's spins are split.", "The remaining notes are on the crystal's structure and ground state.", "With spin–orbit coupling a gap in r²SCAN+rVV10 is usually too narrow, so it needn't be nearer the real one than the gap without."], "caution": "The crystal's structure or ground state is in some doubt; see the notes after the results.", "structure": {"cell": {"a": 7.668, "c": 11.733}, "sites": [["Cs", "4b", 0, 0.5, 0.25], ["Sn", "4c", 0, 0, 0], ["Br", "4a", 0, 0, 0.25], ["Cl", "8h", 0.1914, 0.6914, 0]], "relaxed_in": "r²SCAN+rVV10", "starting_structure": "a calculated one, made by putting other elements into a structure from the Materials Project or the Crystallography Open Database and relaxing it with the learned potential PET-OMat"}, "values": {"r²SCAN_gap_without_the_coupling_eV": 0.84, "r²SCAN_gap_with_the_coupling_eV": 0.72, "valence_top_at": "Γ", "conduction_bottom_at": "Γ", "valence_spin_splitting_meV": 0, "valence_spin_splitting_coefficient_α_eV_Å": 0, "conduction_spin_splitting_meV": 0, "conduction_spin_splitting_coefficient_α_eV_Å": 0}, "measured": ["Measured on CsSnBrCl2 (alloy, Pm-3m): band gap 2.42 eV (diffuse reflectance)."], "ground_state": {"method": "r²SCAN+rVV10", "program": "dft", "energy_above_hull_meV_per_atom": 14, "magnetic_order": "none"}, "notes_on_the_results": {"notes": ["Without the coupling, the conduction edge at Γ has three levels within 562 meV. With it, the second pair of levels there lies 594 meV higher than the first, and the third 826 meV higher. The closest fit to one threefold level has a split-off energy of 479 meV. That doesn't count as a value, since levels so far apart may be unrelated, and fit by chance.", "Without the coupling, the valence edge isn't a threefold level that lies clear of the other bands, so it gets no split-off energy.", "The remaining notes are on the crystal's structure and ground state.", "At its size, the gap in r²SCAN+rVV10 is typically 20 to 40% too narrow, by our tests, and can be under half the real one."]}, "run_times": {"this_property": ["r²SCAN single point, 2 runs (10 atoms): 8 s (3×3×3 k-mesh) and 9 s (5×5×5 k-mesh) on 4 vCPUs (Intel Xeon).", "r²SCAN single point with band energies (10 atoms, 75 k-points, bands at 59 k-points): 14 s on 16 vCPUs (Intel Xeon).", "r²SCAN single point with band energies (10 atoms, 75 k-points, bands at 3 k-points): 9 s on 4 vCPUs (Intel Xeon).", "r²SCAN+SOC single point with band energies (10 atoms, 75 k-points, with a search for the band edges over many further k-points): 9 s on 16 vCPUs (AMD EPYC).", "Together these used 7.9 vCPU-minutes."]}}